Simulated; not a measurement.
{"formula": "Ca3La2Ag4", "space_group": "P-3m1", "property": "relaxed structure and formation energy", "method": {"name": "r²SCAN", "program": "dft", "known_error": "On alloys and other crystals with few anions or none in our tests, it missed measured formation enthalpies by 0.05 eV per atom and volumes by 1.5% on average. Its competing phases and elements may have used any of our builds. Put on one zero, their energies agreed within 0.13 meV per atom in nine of ten, but about one magnetic run in fifty ended in another state."}, "notes": ["A learned potential took the relaxation's first steps, and DFT finished it. No distortion of lower symmetry was looked for, except any that an order of spins or orbitals brings, so the crystal may be unstable against one.", "The hull is built from a list of measured and predicted phases of these elements, in the same method. Most of those were relaxed by a learned potential and then loosely by DFT, which in a few left the potential's cell as it was.", "In our tests the cohesive energies of 22 transition metals missed by 0.4 eV per atom on average, and a compound carries its elements' errors in proportion.", "The states at the Fermi level are averaged over about 0.1 eV.", "A label such as Ca1 counts that element's sites, in the structure's order.", "The formation energy is relative to fcc Ca, double hcp La and fcc Ag.", "Our list of phases has no other structure of this formula, so none was compared."], "caution": "Some of these results are doubtful; see the notes after them.", "structure": {"cell": {"a": 5.279, "c": 10.379}, "sites": [["Ca", "1a", 0, 0, 0], ["Ca", "2d", "1/3", "2/3", 0.4096], ["La", "2d", "1/3", "2/3", 0.7938], ["Ag", "2c", 0, 0, 0.3598], ["Ag", "2d", "1/3", "2/3", 0.0948]], "relaxed_in": "r²SCAN", "before_relaxation": {"source": "a calculated one from the Alexandria database", "space_group": "P-3m1", "cell": {"a": 5.323, "c": 10.296}, "sites": [["Ca", "1a", 0, 0, 0], ["Ca", "2d", "1/3", "2/3", 0.4108], ["La", "2d", "1/3", "2/3", 0.7918], ["Ag", "2c", 0, 0, 0.3549], ["Ag", "2d", "1/3", "2/3", 0.0968]]}}, "values": {"formation_energy_eV_per_atom": -0.199, "energy_above_hull_meV_per_atom": 77, "cohesive_energy_eV_per_atom": 3.04, "band_gap_eV": 0.0, "states_at_fermi_level_per_eV_per_atom": 0.73, "unenhanced_sommerfeld_coefficient_mJ_per_K2_per_mol_of_atoms": 1.73, "density_g_per_cm3": 5.5, "volume_Å3_per_atom": 27.83, "magnetic_order": "ferromagnetic", "kind_of_order_is_decided_in_this_method": false, "net_moment_μB_per_formula_unit": 0.96, "dimensions_of_bonding": 3, "is_polar": false, "nearest_neighbours_Å": {"Ag–Ag": 2.91, "Ca–Ag": 3.09, "La–Ag": 3.12}, "neighbours": {"Ca1": "8 Ag (6 at 3.20 and 2 at 3.73 Å) and 6 La at 3.72 Å", "Ca2": "4 Ag (3 at 3.09 and 1 at 3.27 Å), 3 Ca at 3.58 Å and 4 La (3 at 3.71 and 1 at 3.99 Å) [3 more Ag at 3.87 Å]", "La": "7 Ag (1 at 3.12, 3 at 3.26 and 3 at 3.44 Å) and 7 Ca (3 at 3.71, 3 at 3.72 and 1 at 3.99 Å)", "Ag1": "1 Ag at 2.91 Å, 4 Ca (3 at 3.09 and 1 at 3.73 Å) and 3 La at 3.44 Å", "Ag2": "4 La (1 at 3.12 and 3 at 3.26 Å), 4 Ca (3 at 3.20 and 1 at 3.27 Å) and 3 Ag at 3.63 Å"}, "lowest_mixture_of_other_formulas": [{"formula": "CaLaAg2", "space_group": "Fm-3m", "share_of_atoms": 0.698, "formation_energy_eV_per_atom": -0.302, "structure_is_from": "the Materials Project"}, {"formula": "Ca5Ag3", "space_group": "I4/mcm", "share_of_atoms": 0.254, "formation_energy_eV_per_atom": -0.257, "structure_is_from": "the Materials Project"}, {"formula": "La", "share_of_atoms": 0.048}], "energy_above_that_mixture_meV_per_atom": 77}, "notes_on_the_results": {"notes": ["The magnetic order is undecided, since a rougher run with opposed spins, which are slight within the atomic spheres, ended near or below parallel spins and wasn't followed up. DFT often gives a metal weak moments that the real one lacks, so this one's may not be real."]}, "run_times": {"relaxation_and_ground_state": ["The learned potential PET-MAD, first guess at the structure, which DFT may not use (9 atoms): 12 s on 4 vCPUs (Intel Xeon).", "r²SCAN single point, 7 runs (9 atoms): from 11 s (196 k-points, light settings) to 66 s (196 k-points, spin-polarised, light settings) on 4 vCPUs, summing to 2.8 min.", "r²SCAN single point, 5 runs (spin-polarised): from 17 s (9 atoms, 450 k-points) to 55 s (18 atoms, 96 k-points, light settings) on 16 vCPUs (AMD EPYC), summing to 2.3 min.", "r²SCAN relaxation, 2 runs (9 atoms, 196 k-points, 5 steps): 7 s and 14 s (spin-polarised) on 16 vCPUs (AMD EPYC).", "r²SCAN single point with band energies (9 atoms, 450 k-points, bands at 131 k-points, spin-polarised): 28 s on 16 vCPUs (AMD EPYC).", "Together these used 62 vCPU-minutes."]}}